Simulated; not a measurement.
{"formula": "Na5Pr4Si4O16F", "space_group": "I-4", "property": "point defect", "of": {"defect": "Al on Si's site"}, "method": {"name": "r²SCAN supercell at one k-point, searched from several starting structures in PBEsol, corrected for its size, and set against HSE06's band edges", "program": "VASP 6.6.1, with our DFT code for the band edges and the permittivity, and pydefect 0.10.1 for the correction", "known_error": "Twenty-four acceptors' levels were 0.26 eV from measured ones on average, and mostly too deep; formation energies were 0.5 eV off for Schottky and Frenkel pairs, nearly all in halides, and a like calculation of neutral oxygen vacancies was 0.8 eV off."}, "notes": ["Charges from +1 to −1 were calculated, in a supercell of 90 atoms whose images lie 11.8 Å apart. There, at one mean-value k-point, away from Γ, VASP relaxed eight defect structures with PBEsol, and then, with r²SCAN, the best at each charge that the defect held. A relaxation stops, often at its first step in the second functional, once it is predicted to gain under 4 meV more in the first or 8 meV in the second, and that gain is counted. One that runs out of steps may have up to 50 meV left. The size correction (after Kumagai and Oba) uses a static permittivity of 10.5 to 16.8 by axis.", "Aligned by the mean electrostatic potential, HSE06's valence-band top lies 0.78 eV below r²SCAN's, and its conduction-band bottom 0.15 eV above r²SCAN's, whose gap is 5.30 eV with the supercell's settings. The 4f electrons of Pr are held in the core, so any band edge, level or trapping that they would bring is left out. Unless it is said below, a deep level stays put while those edges move, so its depth changes by that edge's shift.", "The competing phases have Pr only as trivalent, so a real phase with another valence could raise the defect's least cost.", "The remaining notes are on the crystal's structure and ground state.", "Pr is calculated as trivalent, with its 4f electrons held in the core, so their moment and levels are left out. Its PAW file is pslibrary's, regenerated with an added f projector that was set by agreement with VASP.", "Pr's filled 4f level can really lie above the anions' bands, and narrow the gap greatly.", "The gap in r²SCAN is usually too narrow, unless a real 4f level lies inside it."], "caution": "Some of these results are doubtful; see the notes after them.", "structure": {"cell": {"a": 12.019, "c": 5.495}, "sites": [["Na", "2a", 0, 0, 0], ["Na", "8g", 0.0885, 0.3947, 0.4839], ["Pr", "8g", 0.1177, 0.8155, 0.48], ["Si", "8g", 0.1008, 0.2478, 0.991], ["O", "8g", 0.0371, 0.2183, 0.7378], ["O", "8g", 0.0452, 0.1832, 0.22], ["O", "8g", 0.1052, 0.3825, 0.0333], ["O", "8g", 0.2018, 0.7715, 0.0493], ["F", "2b", 0, 0, 0.5]], "relaxed_in": "r²SCAN", "starting_structure": "a calculated one from the Materials Project"}, "values": {"host_band_gap_eV": 6.24, "stable_charges": [0, -1], "transition_levels": [{"charges": "0/-1", "above_valence_band_eV": 1.32, "below_conduction_band_eV": 4.92}], "formation_energy_with_fermi_level_at_valence_band_top_eV": {"0": 1.93, "-1": 3.25}, "formation_energy_with_fermi_level_in_mid_gap_eV": 0.13, "growth_for_these_energies": {"favours_the_defect": "most", "chemical_potentials_from_elements_at_0_K_eV": {"Al": -7.25, "Si": -8.36}, "in_equilibrium_with": ["O₂ gas at 1000 K and 1 bar", "solid NaF from the Materials Project", "solid Na₄SiO₄ from the Materials Project", "solid Pr₂O₃ from the Materials Project", "solid PrAlO₃ from the Materials Project"]}, "unpaired_electrons": {"0": 1, "-1": 0}, "capture_of_a_carrier": {"charge_before": 0, "captures": "electron", "zero_phonon_line_eV": 4.92, "relaxation_energy_eV": 1.13, "mean_phonon_energy_meV": 57, "huang_rhys_factor": 19.7, "classical_barrier_to_nonradiative_capture_eV": 3.19, "emission_peak_if_radiative_eV": 3.79, "emission_width_at_300_K_eV": 0.67}}, "ground_state": {"method": "r²SCAN", "program": "our DFT code", "energy_above_hull_meV_per_atom": 0, "magnetic_order_without_4f_moments": "none"}, "notes_on_the_results": {"notes": ["At a charge of −1, it has 4 O at 1.73 to 1.77 Å, where Si had 4 O at 1.63 Å. At a charge of 0, with one unpaired electron and 62% of the atoms' spin on one O, it has 4 O at 1.72 to 1.83 Å, where Si had 4 O at 1.63 Å.", "At a charge of 0 the defect can capture an electron from the conduction-band bottom, which frees 4.92 eV. The atoms then move, by 2.9 amu^½ Å in mass-weighted distance, and give 1.13 eV to phonons, so the emission peaks at 3.79 eV. Of that relaxation, 0.44 eV is the correction for the cell's size, mostly for the ions' polarisation beyond it. The motion and its forces are only those within the cell. By the forces that set off that motion, the phonons' mean energy is 57 meV, and so the Huang–Rhys factor is 20. That makes the band 0.60 eV wide at half its height in the cold, and 0.67 eV at 300 K. The two states' parabolas cross 3.2 eV up, which is the classical barrier to capture without light. Any error in HSE06's gap passes into these energies. Stiff modes rule the phonons' mean energy, so the Huang–Rhys factor is a lower bound. In our tests in GaN, this method's emission peaks were 0.15 to 0.9 eV too low.", "At a charge of +1 at least one starting structure didn't settle, or rearranged the whole cell, and is left out. A real Pr ion may take a hole itself, and turn tetravalent, so a state or level that has holes on other atoms may not be real.", "With the Fermi level at the valence-band top, the formation energy is 3.13 eV at a charge of +1. By these runs that charge is never stable, and in a larger cell the defect may not keep it.", "F₂ and O₂ are taken as no richer than at 1000 K and 1 bar, and all else is at 0 K. With the Fermi level less than 2.99 eV below the conduction-band bottom its energy is below zero, so it would form until it had pushed the Fermi level back.", "Only the nearest neighbours are listed, so longer bonds may be left out. HSE06 often makes so wide a gap too narrow, by a few tenths of an eV or, in the widest, by over 2 eV, so levels may lie further from one edge or both than is given, and one just inside the true gap may be missed. The edges' error also passes into the formation energies of charged states, and of those with a shallow or localised carrier."]}, "run_times": {"this_property": ["Our DFT code, r²SCAN single point (30 atoms, 24 k-points): 25 s on 4 vCPUs (Intel Xeon).", "Our DFT code, HSE06 single point with band energies (30 atoms, 24 k-points, bands at 1 k-point): 79 s on 16 vCPUs (AMD EPYC).", "Our DFT code, r²SCAN single point with band energies (30 atoms, 81 k-points, bands at 4 k-points): 14 s on 16 vCPUs (Intel Xeon).", "Our DFT code, r²SCAN DFPT Γ-point phonons, permittivity and Born charges with their ground state (30 atoms, 24 k-points): 25 min on 16 vCPUs (Intel Xeon).", "pydefect, finite-size charge corrections, 11 runs: 1 to 3 s each on 4 vCPUs (AMD EPYC), summing to 17 s.", "Its runs, timed or not, include those on the perfect crystal, and any on an element, but not those behind its hull of competing phases."]}}